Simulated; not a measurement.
{"formula": "RbLiCrO4", "space_group": "P31c", "property": "band gap under pressure", "method": {"name": "r²SCAN, from cells of slightly less and more volume with the shape and atoms relaxed, at 0 K", "program": "dft", "known_error": "In our tests of r²SCAN on nine mostly stiff crystals without moments, the gap's dE/d ln V was on average 1.0 eV from the measured one and its dE/dP 7 meV per GPa, though a soft crystal's error per GPa can be many times that."}, "notes": ["The remaining notes are on the crystal's structure and ground state.", "In a chromate or an alkali metal's vanadate, the gap in r²SCAN can be too wide, as four were by 15 to 23% in our tests."], "caution": "Some of these results are doubtful; see the notes after them.", "values": {"gap_slope_with_pressure_meV_per_GPa": 8.4, "gap_slope_with_log_volume_eV": -0.27, "least_direct_gap_slope_with_log_volume_eV": -0.19, "hydrostatic_bulk_modulus_GPa": 32.2}, "structure": {"cell": {"a": 5.365, "c": 9.187}, "sites": [["Rb", "2a", 0, 0, 0], ["Li", "2b", "1/3", "2/3", 0.1849], ["Cr", "2b", "1/3", "2/3", 0.7966], ["O", "2b", "1/3", "2/3", 0.9753], ["O", "6c", 0.0371, 0.3841, 0.7397]], "relaxed_in": "r²SCAN", "starting_structure": "a calculated one from the Materials Project"}, "ground_state": {"method": "r²SCAN", "program": "dft", "energy_above_hull_meV_per_atom": 0, "band_gap_eV": 3.27, "magnetic_order": "none"}, "notes_on_the_results": {"notes": ["With 2% less and more volume (steps of 0.02 in ln V), and the shape and atoms relaxed, the pressure changes by +0.68 and −0.61 GPa, which is a bulk modulus of 32.2 GPa. Each 1% of volume changes a by 0.40% and c by 0.21%.", "The r²SCAN gap changes by +5 meV when squeezed and by −5 meV when stretched, so dE/d ln V is −0.27 eV and dE/dP is 8.4 meV per GPa.", "The least direct gap changes by +4 meV when squeezed and by −4 meV when stretched, so its dE/d ln V is −0.19 eV and its dE/dP is 5.9 meV per GPa.", "A slope of under 1 eV in the volume is within the method's error, so even its sign is unsure."]}, "run_times": {"this_property": ["r²SCAN relaxation in a fixed cell, 5 runs (14 atoms, 196 k-points): from 9 s (2 steps) to 29 s (6 steps) on 16 vCPUs (AMD EPYC), summing to 83 s.", "r²SCAN single point with band energies, 3 runs (14 atoms, 48 k-points): from 12 s (bands at 19 k-points) to 15 s (bands at 33 k-points) on 4 vCPUs (AMD EPYC), summing to 40 s.", "Together these used 25 vCPU-minutes."]}}